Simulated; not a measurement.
{"formula": "Ag2AuPSe4", "space_group": "I-4", "property": "dielectric response", "method": {"name": "r²SCAN perturbation theory for the field, and r²SCAN+rVV10 finite displacements for the vibrations, at 0 K", "program": "dft", "known_error": "In our tests against measurements, in r²SCAN, electronic permittivities were typically 5% off (81 crystals)."}, "notes": ["The values leave out spin–orbit coupling.", "The remaining notes are on the crystal's structure and ground state.", "r²SCAN+rVV10 puts Cu's and Ag's filled d levels too high, so such a compound's gap is typically 0.6 to 1.1 eV too narrow, and can close."], "caution": "Some of these results are doubtful; see the notes after them.", "structure": {"cell": {"a": 5.935, "c": 11.111}, "sites": [["Ag", "2a", 0, 0, 0], ["Ag", "2c", 0, 0.5, 0.25], ["Au", "2b", 0, 0, 0.5], ["P", "2d", 0, 0.5, 0.75], ["Se", "8g", 0.2172, 0.2775, 0.6348]], "relaxed_in": "r²SCAN+rVV10", "starting_structure": "a calculated one from the Alexandria database"}, "values": {"static_permittivity": null, "electronic_permittivity": null, "ionic_permittivity": null, "refractive_index": null, "principal_refractive_indices": null, "birefringence": null, "reflectance_below_the_gap": null, "electronic_polarisability_Å3_per_formula_unit": null, "static_permittivity_tensor": null, "electronic_permittivity_tensor": null, "born_charges_e": null, "infrared_active_frequencies_cm-1": null, "permittivity_that_each_adds": null, "other_optical_frequencies_cm-1": null, "highest_polar_longitudinal_frequency_cm-1": null}, "ground_state": {"method": "r²SCAN+rVV10", "program": "dft", "energy_above_hull_meV_per_atom": 106, "magnetic_order": "none"}, "notes_on_the_results": {"notes": ["The numbers that follow are only as calculated, and are too unsure to count as results. In r²SCAN+rVV10 the least direct gap is only 0.24 eV, under our limit of 0.3 eV, below which the response to a field may not be converged.", "Electronic permittivity ε∞, with the ions held: 12.03 in the plane of a and b and 11.94 along c, with a mean of 12.00. Well below the gap and above the vibrations, the mean gives a refractive index of 3.465, and the birefringence is 0.013, with the lower index for a field along c. The least direct gap is only 0.24 eV in r²SCAN+rVV10, whose gaps are usually too narrow, so the electronic permittivity and the figures that grow with it may be too large. In our tests r²SCAN's ε∞ was 7% above measurement in GaAs, but 29% in Cu₂O, whose band edge has d states.", "Born charges in e, as means over directions: Ag1 +1.31, Ag2 +1.26 (principal values +0.74, +1.51 and +1.51), Au +1.74 (principal values +1.53, +1.84 and +1.84), P +2.67, Se −1.75 (principal values −3.16, −1.14 and −0.94).", "The static permittivity is too unsure to count as a result. A vibration at Γ is imaginary, at 37i cm⁻¹, so in r²SCAN+rVV10 the crystal would distort, unless zero-point motion or heat holds it. The ions' response holds only at a minimum. From the electrons and the real vibrations alone, the static permittivity would be 18.6 in the plane of a and b and 42.8 along c, with a mean of 26.7. That leaves out a polar vibration that came out imaginary or at zero, so a real crystal's value may be far higher for a field along that vibration's dipole.", "Optical vibrations at Γ, without the longitudinal shift, in cm⁻¹: 37i* (×2), 6*, 41* (×2), 57*, 106* (×2), 111*, 150, 152* (×2), 160*, 164, 172* (×2), 191*, 209, 358* (×2), 365*. Those marked * are infrared-active. The lowest optical vibration's kinetic energy is 39% Au, 34% Ag and 26% Se, and the highest one's 84% P and 16% Se. With the field that a long polar wave brings, the highest frequency in any direction is 375 cm⁻¹.", "By site, the lowest vibration's kinetic energy is 39% Au, 28% Ag2 and 26% Se."]}, "run_times": {"this_property": ["r²SCAN+rVV10 finite-difference Γ-point phonons with their ground state, 2 runs (8 atoms): 2.2 min (200 k-points) and 8.4 min (800 k-points) on 16 vCPUs (Intel Xeon).", "r²SCAN DFPT permittivity and Born charges with their ground state (8 atoms, 200 k-points, further k-points of its own for the field's response): 3.6 min on 16 vCPUs (Intel Xeon).", "Together these used 3.8 vCPU-hours."]}}